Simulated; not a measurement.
{"material": "TiN(001) on GaN(11−20) (wurtzite structure)", "family": "metal films on covalent crystals", "design": {"metal": "TiN(001)", "substrate": "GaN(11-20)"}, "interface": "TiN(001) on GaN(11−20) (wurtzite structure)", "metal_structure": "rock salt", "model": "A clean film on a clean face, at 0 K. It is strained to a common cell with at least six of its atoms to a layer, and never to a smaller one or a multiple of that, even where the two lattices match, so it usually meets the face at many different sites. The work of adhesion is the work to part them, or twice the metal's surface energy if that is less. The contact angle follows from it by the Young–Dupré equation.", "method": "r²SCAN+rVV10 with PAW at 450 eV, in the DFT code. The learned potential PET-MAD searched for the face's reconstruction and the film's placing, and DFT relaxed the lowest that it found, with the ceramic's lower half held and the film's outer layers rigid. There is no dipole correction. Each material's crystal and surface energy, and an insulator's band edges, were calculated once beforehand, and aren't among this design's timed runs.", "check_against_measurements": {"summary": "This method failed its check. The work of adhesion was compared with published wetting, mostly read at second hand. Nearly all is of liquid drops, whose works were divided by 0.78, the median ratio of the liquids' measured tensions to the calculated surface energies. On 27 pairs, changes were 0.65 J/m² off, where 0.45 was allowed and predicting none gives 0.61, and the values were 0.7 J/m² too high on average, perhaps because the measured faces were oxidised. Changes of metal on one crystal were 0.44 off, against 0.70, and changes of crystal 0.92, against 0.36. The angle was not scored, and the height and the barrier are unchecked. Only six of the listed crystals were compared, and no film of Sb, Bi or a compound.", "properties": {}}, "warnings": ["A barrier below about 1 eV may be no barrier at all, since r²SCAN's Fermi level stops near its own conduction edge, which lies up to 0.8 eV below HSE06's.", "The film is perfectly ordered, and none of its elements is let gather at a face. Its contact angle is only formal."], "work_of_adhesion_J_per_m2": 1.26, "work_to_part_J_per_m2": 1.26, "work_to_part_before_sides_relax_J_per_m2": 2.35, "work_to_part_by_PET_MAD_J_per_m2": 0.69, "given_back_as_sides_relax_J_per_m2": {"film": 0.61, "ceramic": 0.48}, "contact_angle_degrees": 107, "metal_surface_energy_J_per_m2": 1.78, "ceramic_surface_energy_mean_of_both_faces_J_per_m2": 2.18, "first_layer_above_highest_ceramic_atom_angstrom": 2.18, "first_layer_to_nearest_ceramic_atom": {"N–Ga": {"least_angstrom": 2.13, "mean_angstrom": 2.75, "film_atoms": 13, "film_atoms_near_the_least": 6, "near_means_within_angstrom": 0.35}, "N–N": {"least_angstrom": 2.64, "mean_angstrom": 2.82, "film_atoms": 13, "film_atoms_near_the_least": 10, "near_means_within_angstrom": 0.35}, "Ti–Ga": {"least_angstrom": 2.55, "mean_angstrom": 2.87, "film_atoms": 13, "film_atoms_near_the_least": 7, "near_means_within_angstrom": 0.35}, "Ti–N": {"least_angstrom": 2.16, "mean_angstrom": 2.66, "film_atoms": 13, "film_atoms_near_the_least": 8, "near_means_within_angstrom": 0.35}}, "in_the_top_angstrom_of_a_cell_of_the_bare_face": "2 N and 2 Ga", "area_angstrom2": 113.8, "film_principal_strains": [0.0214, -0.0396], "angle_as_laid_between_film_shortest_in_plane_bond_and_face_shortest_repeat_degrees": 12.0, "k_mesh": [3, 3, 1], "electron_barrier_with_HSE06_edges_eV": 0.79, "ceramic_HSE06_gap_on_its_mesh_eV": 3.25, "barrier_range_over_the_middle_atoms_eV": 0.26, "barrier_definition": "The bulk's HSE06 conduction edge, lined up on the electrostatic potential at the slab's middle atoms, less the slab's r²SCAN+rVV10 Fermi level. The range is the span of those atoms' line-ups. That span is between single sites of a thin, relaxed slab, and isn't the mean's error. In 173 test designs the innermost atoms alone moved the mean by at most about 0.25 eV.", "bulk_HSE06_and_r2SCAN_edges_seconds_on_16_CPUs": 12, "structure_relaxed_by_PET_MAD": {"cell_angstrom": [[0.0, 10.345, 0.0], [-11.003, 0.0, 0.0], [0.0, 0.0, 27.595]], "elements": ["Ga", "Ga", "Ga", "Ga", "Ga", "Ga", "Ga", "Ga", "N", "N", "N", "N", "N", "N", "N", "N", "Ga", "Ga", "Ga", "Ga", "N", "N", "N", "N", "Ga", "Ga", "Ga", "Ga", "N", "N", "N", "N", "Ga", "Ga", "Ga", "Ga", "Ga", "Ga", "Ga", "Ga", "N", "N", "N", "N", "N", "N", "N", "N", "Ga", "Ga", "Ga", "Ga", "Ga", "Ga", "Ga", "Ga", "N", "N", "N", "N", "N", "N", "N", "N", "Ga", "Ga", "Ga", "Ga", "Ga", "Ga", "Ga", "Ga", "N", "N", "N", "N", "N", "N", "N", "N", "Ga", "Ga", "Ga", "Ga", "N", "N", "N", "N", "Ga", "Ga", "Ga", "Ga", "N", "N", "N", "N", "Ti", "Ti", "Ti", "Ti", "Ti", "Ti", "Ti", "Ti", "Ti", "Ti", "Ti", "Ti", "Ti", "N", "N", "N", "N", "N", "N", "N", "N", "N", "N", "N", "N", "N", "Ti", "Ti", "Ti", "Ti", "Ti", "Ti", "Ti", "Ti", "Ti", "Ti", "Ti", "Ti", "Ti", "N", "N", "N", "N", "N", "N", "N", "N", "N", "N", "N", "N", "N", "Ti", "Ti", "Ti", "Ti", "Ti", "Ti", "Ti", "Ti", "Ti", "Ti", "Ti", "Ti", "Ti", "N", "N", "N", "N", "N", "N", "N", "N", "N", "N", "N", "N", "N", "Ti", "Ti", "Ti", "Ti", "Ti", "Ti", "Ti", "Ti", "Ti", "Ti", "Ti", "Ti", "Ti", "N", "N", "N", "N", "N", "N", "N", "N", "N", "N", "N", "N", "N"], "positions_angstrom": [[-3.49, 5.05, 5.707], [-8.991, 5.05, 5.707], [-3.49, 10.222, 5.707], [-8.991, 10.222, 5.707], [-2.012, 2.463, 5.707], [-7.513, 2.463, 5.707], [-2.012, 7.636, 5.707], [-7.513, 7.636, 5.707], [-3.68, 3.239, 5.5], [-9.181, 3.239, 5.5], [-3.68, 8.412, 5.5], [-9.181, 8.412, 5.5], [-1.822, 0.653, 5.5], [-7.324, 0.653, 5.5], [-1.822, 5.825, 5.5], [-7.324, 5.825, 5.5], [-4.595, 2.587, 7.051], [-10.097, 2.587, 7.051], [-4.595, 7.76, 7.051], [-10.097, 7.76, 7.051], [-4.59, 0.642, 7.08], [-10.091, 0.642, 7.08], [-4.59, 5.815, 7.08], [-10.091, 5.815, 7.08], [-0.906, 5.174, 7.051], [-6.408, 5.174, 7.051], [-0.906, 0.001, 7.051], [-6.408, 0.001, 7.051], [-0.912, 3.228, 7.08], [-6.413, 3.228, 7.08], [-0.912, 8.401, 7.08], [-6.413, 8.401, 7.08], [-3.668, 5.164, 8.689], [-9.169, 5.164, 8.689], [-3.668, 10.337, 8.689], [-9.169, 10.337, 8.689], [-1.834, 2.578, 8.689], [-7.335, 2.578, 8.689], [-1.834, 7.751, 8.689], [-7.335, 7.751, 8.689], [-3.668, 3.215, 8.689], [-9.169, 3.215, 8.689], [-3.668, 8.388, 8.689], [-9.169, 8.388, 8.689], [-1.834, 0.629, 8.689], [-7.335, 0.629, 8.689], [-1.834, 5.802, 8.689], [-7.335, 5.802, 8.689], [-0.852, 5.17, 10.222], [-6.444, 5.124, 10.274], [-0.901, 10.378, 10.258], [-6.482, 10.327, 10.295], [-4.616, 2.565, 10.224], [-10.047, 2.603, 10.278], [-4.637, 7.718, 10.22], [-10.057, 7.764, 10.272], [-0.883, 3.225, 10.281], [-6.46, 3.174, 10.334], [-0.882, 8.426, 10.25], [-6.468, 8.368, 10.318], [-4.651, 0.62, 10.25], [-10.062, 0.656, 10.32], [-4.606, 5.768, 10.277], [-10.018, 5.807, 10.339], [-3.591, 5.119, 11.799], [-9.151, 5.216, 12.024], [-3.709, -0.067, 11.762], [-9.239, 0.049, 11.98], [-1.836, 2.66, 11.871], [-7.306, 2.585, 12.025], [-1.883, 7.758, 11.735], [-7.334, 7.669, 11.928], [-3.658, 3.171, 11.835], [-9.157, 3.235, 12.0], [-3.679, 8.366, 11.773], [-9.149, 8.458, 11.927], [-1.94, 0.703, 11.816], [-7.368, 0.603, 12.046], [-1.816, 5.844, 11.76], [-7.277, 5.729, 11.987], [-4.61, 2.269, 13.215], [-10.386, 2.525, 13.275], [-4.445, 7.664, 13.349], [-10.339, 7.948, 13.3], [-4.546, 0.382, 13.435], [-10.42, 0.643, 13.484], [-4.251, 5.778, 13.442], [-10.123, 6.092, 13.492], [-0.857, 5.379, 13.304], [-6.035, 5.118, 13.358], [-1.2, 10.288, 13.351], [-6.328, 10.013, 13.389], [-0.98, 3.493, 13.453], [-6.167, 3.24, 13.481], [-1.176, 8.401, 13.387], [-6.305, 8.116, 13.472], [-12.696, 18.542, 15.484], [-13.615, 12.223, 15.848], [-15.268, 9.948, 15.619], [-14.589, 16.113, 15.509], [-16.317, 13.781, 15.812], [-17.917, 11.454, 15.952], [-19.546, 9.026, 15.877], [-17.182, 17.844, 15.641], [-18.776, 15.365, 15.922], [-20.362, 12.992, 15.997], [-10.907, 10.644, 15.743], [-21.173, 16.857, 15.668], [-11.99, 14.458, 15.742], [-12.388, 16.484, 15.424], [-13.116, 10.257, 15.456], [-14.905, 18.232, 15.401], [-14.125, 14.169, 15.676], [-15.778, 11.868, 15.799], [-17.46, 9.512, 15.694], [-19.162, 17.362, 15.706], [-16.74, 15.791, 15.633], [-18.37, 13.398, 15.87], [-19.91, 11.022, 15.818], [-10.564, 8.58, 15.579], [-20.828, 14.909, 15.79], [-11.468, 12.552, 15.836], [-10.702, 8.58, 17.815], [-11.549, 12.573, 17.898], [-13.192, 10.175, 17.788], [-12.411, 16.573, 17.773], [-14.091, 14.222, 17.829], [-15.723, 11.809, 17.881], [-17.393, 9.412, 17.867], [-14.888, 18.183, 17.748], [-16.596, 15.825, 17.836], [-18.278, 13.413, 17.951], [-20.009, 10.977, 17.928], [-19.144, 17.38, 17.874], [-20.9, 14.997, 17.904], [-12.79, 18.55, 17.716], [-13.636, 12.193, 17.845], [-15.303, 9.815, 17.775], [-14.506, 16.198, 17.737], [-16.189, 13.812, 17.862], [-17.864, 11.404, 17.907], [-19.557, 9.008, 17.863], [-17.017, 17.788, 17.793], [-18.735, 15.393, 17.888], [-20.417, 12.992, 17.932], [-11.091, 10.58, 17.841], [-21.277, 16.962, 17.815], [-11.977, 14.58, 17.828], [-12.796, 18.566, 19.982], [-13.642, 12.2, 19.982], [-15.335, 9.813, 19.982], [-14.489, 16.179, 19.982], [-16.181, 13.792, 19.982], [-17.874, 11.404, 19.982], [-19.567, 9.017, 19.982], [-17.028, 17.771, 19.982], [-18.72, 15.383, 19.982], [-20.413, 12.996, 19.982], [-11.103, 10.608, 19.982], [-21.26, 16.975, 19.982], [-11.95, 14.588, 19.982], [-12.373, 16.577, 19.982], [-13.219, 10.211, 19.982], [-14.912, 18.169, 19.982], [-14.065, 14.19, 19.982], [-15.758, 11.802, 19.982], [-17.451, 9.415, 19.982], [-19.144, 17.373, 19.982], [-16.604, 15.781, 19.982], [-18.297, 13.394, 19.982], [-19.99, 11.006, 19.982], [-10.68, 8.619, 19.982], [-20.836, 14.985, 19.982], [-11.526, 12.598, 19.982], [-10.68, 8.619, 22.095], [-11.526, 12.598, 22.095], [-13.219, 10.211, 22.095], [-12.373, 16.577, 22.095], [-14.065, 14.19, 22.095], [-15.758, 11.802, 22.095], [-17.451, 9.415, 22.095], [-14.912, 18.169, 22.095], [-16.605, 15.781, 22.095], [-18.297, 13.394, 22.095], [-19.99, 11.006, 22.095], [-19.144, 17.373, 22.095], [-20.836, 14.985, 22.095], [-12.796, 18.566, 22.095], [-13.642, 12.2, 22.095], [-15.335, 9.813, 22.095], [-14.489, 16.179, 22.095], [-16.181, 13.792, 22.095], [-17.874, 11.404, 22.095], [-19.567, 9.017, 22.095], [-17.028, 17.771, 22.095], [-18.72, 15.383, 22.095], [-20.413, 12.996, 22.095], [-11.103, 10.608, 22.095], [-21.26, 16.975, 22.095], [-11.95, 14.588, 22.095]]}, "structure_relaxed_by_DFT": {"cell_angstrom": [[0.0, 10.345, 0.0], [-11.003, 0.0, 0.0], [0.0, 0.0, 27.595]], "elements": ["Ga", "Ga", "Ga", "Ga", "Ga", "Ga", "Ga", "Ga", "N", "N", "N", "N", "N", "N", "N", "N", "Ga", "Ga", "Ga", "Ga", "N", "N", "N", "N", "Ga", "Ga", "Ga", "Ga", "N", "N", "N", "N", "Ga", "Ga", "Ga", "Ga", "Ga", "Ga", "Ga", "Ga", "N", "N", "N", "N", "N", "N", "N", "N", "Ga", "Ga", "Ga", "Ga", "Ga", "Ga", "Ga", "Ga", "N", "N", "N", "N", "N", "N", "N", "N", "Ga", "Ga", "Ga", "Ga", "Ga", "Ga", "Ga", "Ga", "N", "N", "N", "N", "N", "N", "N", "N", "Ga", "Ga", "Ga", "Ga", "N", "N", "N", "N", "Ga", "Ga", "Ga", "Ga", "N", "N", "N", "N", "Ti", "Ti", "Ti", "Ti", "Ti", "Ti", "Ti", "Ti", "Ti", "Ti", "Ti", "Ti", "Ti", "N", "N", "N", "N", "N", "N", "N", "N", "N", "N", "N", "N", "N", "Ti", "Ti", "Ti", "Ti", "Ti", "Ti", "Ti", "Ti", "Ti", "Ti", "Ti", "Ti", "Ti", "N", "N", "N", "N", "N", "N", "N", "N", "N", "N", "N", "N", "N", "Ti", "Ti", "Ti", "Ti", "Ti", "Ti", "Ti", "Ti", "Ti", "Ti", "Ti", "Ti", "Ti", "N", "N", "N", "N", "N", "N", "N", "N", "N", "N", "N", "N", "N", "Ti", "Ti", "Ti", "Ti", "Ti", "Ti", "Ti", "Ti", "Ti", "Ti", "Ti", "Ti", "Ti", "N", "N", "N", "N", "N", "N", "N", "N", "N", "N", "N", "N", "N"], "positions_angstrom": [[-3.49, 5.05, 5.707], [-8.991, 5.05, 5.707], [-3.49, 10.222, 5.707], [-8.991, 10.222, 5.707], [-2.012, 2.463, 5.707], [-7.513, 2.463, 5.707], [-2.012, 7.636, 5.707], [-7.513, 7.636, 5.707], [-3.68, 3.239, 5.5], [-9.181, 3.239, 5.5], [-3.68, 8.412, 5.5], [-9.181, 8.412, 5.5], [-1.822, 0.653, 5.5], [-7.324, 0.653, 5.5], [-1.822, 5.825, 5.5], [-7.324, 5.825, 5.5], [-4.595, 2.587, 7.051], [-10.097, 2.587, 7.051], [-4.595, 7.76, 7.051], [-10.097, 7.76, 7.051], [-4.59, 0.642, 7.08], [-10.091, 0.642, 7.08], [-4.59, 5.815, 7.08], [-10.091, 5.815, 7.08], [-0.906, 5.174, 7.051], [-6.408, 5.174, 7.051], [-0.906, 0.001, 7.051], [-6.408, 0.001, 7.051], [-0.912, 3.228, 7.08], [-6.413, 3.228, 7.08], [-0.912, 8.401, 7.08], [-6.413, 8.401, 7.08], [-3.668, 5.164, 8.689], [-9.169, 5.164, 8.689], [-3.668, 10.337, 8.689], [-9.169, 10.337, 8.689], [-1.834, 2.578, 8.689], [-7.335, 2.578, 8.689], [-1.834, 7.751, 8.689], [-7.335, 7.751, 8.689], [-3.668, 3.215, 8.689], [-9.169, 3.215, 8.689], [-3.668, 8.388, 8.689], [-9.169, 8.388, 8.689], [-1.834, 0.629, 8.689], [-7.335, 0.629, 8.689], [-1.834, 5.802, 8.689], [-7.335, 5.802, 8.689], [-0.849, 5.155, 10.224], [-6.436, 5.128, 10.274], [-0.908, 10.377, 10.265], [-6.486, 10.336, 10.298], [-4.602, 2.565, 10.252], [-10.039, 2.6, 10.302], [-4.64, 7.72, 10.229], [-10.057, 7.766, 10.276], [-0.877, 3.219, 10.262], [-6.439, 3.189, 10.307], [-0.884, 8.422, 10.238], [-6.462, 8.374, 10.3], [-4.653, 0.622, 10.227], [-10.08, 0.65, 10.291], [-4.601, 5.774, 10.264], [-10.024, 5.815, 10.316], [-3.589, 5.107, 11.809], [-9.138, 5.193, 12.0], [-3.74, -0.053, 11.777], [-9.25, 0.072, 11.975], [-1.785, 2.656, 11.906], [-7.288, 2.59, 12.022], [-1.894, 7.742, 11.733], [-7.327, 7.704, 11.945], [-3.62, 3.174, 11.804], [-9.141, 3.237, 11.921], [-3.678, 8.377, 11.756], [-9.143, 8.468, 11.884], [-1.955, 0.699, 11.782], [-7.383, 0.633, 11.916], [-1.817, 5.834, 11.74], [-7.279, 5.761, 11.939], [-4.444, 2.303, 13.337], [-10.171, 2.58, 13.49], [-4.472, 7.709, 13.347], [-10.324, 7.946, 13.265], [-4.576, 0.357, 13.434], [-10.446, 0.585, 13.468], [-4.28, 5.815, 13.418], [-10.108, 6.083, 13.459], [-0.845, 5.353, 13.283], [-6.055, 5.121, 13.321], [-1.216, 10.26, 13.311], [-6.457, 10.156, 13.454], [-0.931, 3.471, 13.458], [-6.106, 3.241, 13.457], [-1.169, 8.366, 13.369], [-6.327, 8.192, 13.494], [-12.651, 18.54, 15.469], [-13.652, 12.214, 15.737], [-15.284, 9.915, 15.566], [-14.625, 16.108, 15.492], [-16.273, 13.729, 15.664], [-17.917, 11.409, 15.834], [-19.538, 9.017, 15.804], [-17.187, 17.841, 15.584], [-18.731, 15.363, 15.861], [-20.304, 13.012, 15.882], [-10.894, 10.669, 15.599], [-21.132, 16.842, 15.609], [-12.012, 14.448, 15.649], [-12.362, 16.491, 15.42], [-13.132, 10.254, 15.389], [-14.911, 18.213, 15.398], [-14.09, 14.189, 15.649], [-15.805, 11.813, 15.818], [-17.414, 9.432, 15.82], [-19.148, 17.352, 15.676], [-16.685, 15.769, 15.671], [-18.341, 13.38, 15.853], [-19.913, 11.014, 15.812], [-10.583, 8.589, 15.604], [-20.808, 14.919, 15.794], [-11.494, 12.537, 15.839], [-10.709, 8.569, 17.761], [-11.524, 12.563, 17.848], [-13.187, 10.166, 17.687], [-12.404, 16.563, 17.649], [-14.076, 14.205, 17.766], [-15.718, 11.792, 17.838], [-17.372, 9.395, 17.83], [-14.864, 18.166, 17.669], [-16.56, 15.804, 17.796], [-18.265, 13.395, 17.919], [-20.004, 10.975, 17.891], [-19.144, 17.362, 17.831], [-20.887, 14.978, 17.871], [-12.782, 18.543, 17.7], [-13.632, 12.182, 17.776], [-15.294, 9.798, 17.753], [-14.485, 16.182, 17.723], [-16.177, 13.792, 17.804], [-17.857, 11.384, 17.851], [-19.558, 8.995, 17.811], [-17.006, 17.763, 17.779], [-18.712, 15.381, 17.841], [-20.414, 12.98, 17.89], [-11.085, 10.572, 17.786], [-21.274, 16.951, 17.78], [-11.97, 14.568, 17.78], [-12.789, 18.55, 19.948], [-13.635, 12.184, 19.948], [-15.328, 9.797, 19.948], [-14.481, 16.163, 19.948], [-16.174, 13.776, 19.948], [-17.867, 11.388, 19.948], [-19.56, 9.001, 19.948], [-17.02, 17.755, 19.948], [-18.713, 15.367, 19.948], [-20.406, 12.98, 19.948], [-11.096, 10.592, 19.948], [-21.252, 16.959, 19.948], [-11.942, 14.571, 19.948], [-12.366, 16.561, 19.948], [-13.212, 10.194, 19.948], [-14.905, 18.152, 19.948], [-14.058, 14.174, 19.948], [-15.751, 11.786, 19.948], [-17.444, 9.399, 19.948], [-19.136, 17.357, 19.948], [-16.597, 15.765, 19.948], [-18.29, 13.378, 19.948], [-19.983, 10.99, 19.948], [-10.673, 8.603, 19.948], [-20.829, 14.969, 19.948], [-11.519, 12.582, 19.948], [-10.673, 8.603, 22.06], [-11.519, 12.582, 22.06], [-13.212, 10.194, 22.06], [-12.366, 16.561, 22.06], [-14.058, 14.174, 22.06], [-15.751, 11.786, 22.06], [-17.444, 9.399, 22.06], [-14.905, 18.152, 22.06], [-16.597, 15.765, 22.06], [-18.29, 13.378, 22.06], [-19.983, 10.99, 22.06], [-19.136, 17.357, 22.06], [-20.829, 14.969, 22.06], [-12.789, 18.55, 22.06], [-13.635, 12.184, 22.06], [-15.328, 9.797, 22.06], [-14.481, 16.163, 22.06], [-16.174, 13.776, 22.06], [-17.867, 11.388, 22.06], [-19.56, 9.001, 22.06], [-17.02, 17.755, 22.06], [-18.713, 15.367, 22.06], [-20.406, 12.98, 22.06], [-11.096, 10.592, 22.06], [-21.252, 16.959, 22.06], [-11.942, 14.571, 22.06]]}, "run_times": ["search of a film's placings with PET-MAD (200 atoms): 101 s on 16 vCPUs (Intel Xeon).", "r²SCAN+rVV10 relaxation of a slab, 5 runs (96 to 200 atoms): 48 to 2,648 s each on 16 vCPUs (AMD EPYC, Intel Xeon).", "r²SCAN+rVV10 levels of a slab (200 atoms): 538 s on 16 vCPUs (Intel Xeon)."]}